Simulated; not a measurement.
{"formula": "BiSbTe3", "space_group": "R3m", "property": "band gap under pressure", "method": {"name": "r²SCAN+rVV10, from cells of slightly less and more volume with the shape and atoms relaxed, at 0 K", "program": "dft", "known_error": "In our tests of r²SCAN on nine mostly stiff crystals without moments, the gap's dE/d ln V was on average 1.0 eV from the measured one and its dE/dP 7 meV per GPa, though a soft crystal's error per GPa can be many times that."}, "notes": ["Its molecules, chains or layers are only weakly bound to one another, so the modulus, and any slope per GPa, is rough.", "The remaining notes are on the crystal's structure and ground state.", "Without spin–orbit coupling, the gap in r²SCAN+rVV10 of a compound of Pb, Bi or Po can be far wider than the real one, as it is in PbTe and Bi₂Te₃.", "With spin–orbit coupling a gap in r²SCAN+rVV10 is usually too narrow, so it needn't be nearer the real one than the gap without."], "caution": "Some of these results are doubtful; see the notes after them.", "structure": {"cell": {"a": 4.338, "c": 31.257}, "sites": [["Bi", "3a", 0, 0, 0], ["Sb", "3a", 0, 0, 0.2046], ["Te", "3a", 0, 0, 0.3893], ["Te", "3a", 0, 0, 0.6006], ["Te", "3a", 0, 0, 0.8181]], "relaxed_in": "r²SCAN+rVV10", "starting_structure": "a calculated one from the Materials Project"}, "values": {"gap_slope_with_pressure_meV_per_GPa": -136, "gap_slope_with_log_volume_eV": 3.8, "least_direct_gap_slope_with_log_volume_eV": 3.8, "hydrostatic_bulk_modulus_GPa": 27.9}, "ground_state": {"method": "r²SCAN+rVV10", "program": "dft", "energy_above_hull_meV_per_atom": 2, "band_gap_eV": 0.49, "band_gap_with_spin_orbit_eV": 0.0, "magnetic_order": "none"}, "notes_on_the_results": {"notes": ["With 2% less and more volume (steps of 0.02 in ln V), and the shape and atoms relaxed, the pressure changes by +0.62 and −0.50 GPa, which is a bulk modulus of 27.9 GPa. Each 1% of volume changes a by 0.17% and c by 0.65%.", "The r²SCAN+rVV10 gap changes by −74 meV when squeezed and by +78 meV when stretched, so dE/d ln V is 3.80 eV and dE/dP is −136.0 meV per GPa.", "The gap stays direct, so the least direct gap has nearly the same slope.", "Spin–orbit coupling closes the gap in r²SCAN+rVV10, so these values, which leave it out, may be far off."]}, "run_times": {"this_property": ["r²SCAN+rVV10 relaxation in a fixed cell, 7 runs (5 atoms, 338 k-points): from 9 s (1 step) to 32 s (4 steps) on 16 vCPUs, summing to 2.2 min.", "r²SCAN+rVV10 single point with band energies, 3 runs (5 atoms, bands at 34 k-points): from 11 s to 12 s (both of those: 144 k-points) on 4 vCPUs (AMD EPYC), summing to 35 s.", "Together these used 38 vCPU-minutes."]}}